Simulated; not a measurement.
{"formula": "TiW4B6", "space_group": "Cmmm", "property": "surface energy and work function", "of": {"face": "(1 1 0)", "terminations": ["W, with B at 0.23 Å and B at 0.47 Å beneath it as cut", "B, with W at 0.24 Å, B at 0.58 Å and Ti at 0.83 Å beneath it as cut"]}, "method": {"name": "r²SCAN on a slab", "program": "dft", "known_error": "In our r²SCAN tests, work functions were 0.2 eV too low on average and up to 0.7 (37 faces of 16 crystals), and five elements' mean surface energies within 21% of measurement; compounds' are untested."}, "notes": ["The surface stress is rough: in our test on one face of a metal, it went from 0.8 to 1.9 N/m with the mesh and the thickness.", "The slab's two sides differ, so its energy and stress are their means, and any pair of numbers is in the order of the terminations.", "The slab is bare and stoichiometric. A learned potential (PET-OMat) chose its cut and starting positions, from which r²SCAN relaxed it, with its middle held. A reconstruction may have been missed, and no other thickness was tried.", "The values leave out spin–orbit coupling."], "values": {"mean_surface_energy_J_per_m2": 3.52, "work_function_eV": [4.6, 4.65], "mean_tensile_surface_stress_averaged_over_directions_N_per_m": 4.8, "outer_atoms_move_out_from_slab_middle_A": [{"W": -0.14}, {"B": -0.06}]}, "structure": {"cell": {"a": 3.075, "b": 22.217, "c": 3.165}, "sites": [["Ti", "2a", 0, 0, 0], ["W", "4i", 0, 0.3848, 0], ["W", "4j", 0, 0.1947, 0.5], ["B", "4i", 0, 0.2732, 0], ["B", "4j", 0, 0.0816, 0.5], ["B", "4j", 0, 0.4606, 0.5]], "relaxed_in": "r²SCAN", "starting_structure": "a guess, made by putting other elements into another crystal's structure, and relaxing or resizing it with learned potentials", "slab": {"atoms": 44, "thickness_A": 12.2, "surface_cell": {"a": 3.16, "b": 11.21, "gamma": 90.0}}}, "ground_state": {"method": "r²SCAN", "program": "dft", "energy_above_hull_meV_per_atom": 10, "magnetic_order": "none"}, "notes_on_the_results": {"notes": ["The cut breaks 25.4 W–B (2.32 to 2.48 Å), 25.4 W–W (2.83 to 3.07 Å), 11.3 Ti–B (2.37 Å), 8.5 B–B (1.80 to 1.85 Å), 5.6 Ti–W (2.99 Å) and 2.8 Ti–Ti (3.07 Å) bonds per nm², for the two new faces together.", "Another cut of this face gives 3.55 J/m², as the mean of its two sides."]}, "run_times": {"this_property": ["The learned potential PET-OMat, first guess at the structure, which DFT may not use (11 atoms): 9 s on 4 vCPUs (Intel Xeon).", "The learned potential PET-OMat, screening and relaxations of candidate slabs, 4 runs (at most 112 atoms): from 22 s (1 face) to 3.9 min (15 faces) on 16 vCPUs, summing to 6.0 min.", "r²SCAN relaxation in a fixed cell, 4 runs (cell with vacuum): from 12 s (11 atoms, 144 k-points, 5 steps) to 2.4 min (88 atoms, 24 k-points, 6 steps) on 16 vCPUs, summing to 5.0 min.", "r²SCAN single point (11 atoms, 324 k-points, cell with vacuum): 24 s on 4 vCPUs (Intel Xeon).", "r²SCAN single point, 7 runs: from 13 s (11 atoms, 1,890 k-points) to 1.7 min (88 atoms, 45 k-points, cell with vacuum) on 16 vCPUs, summing to 4.8 min.", "Together these used 4.3 vCPU-hours.", "These runs were for 4 cuts of its faces together."]}}